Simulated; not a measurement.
{"formula": "La2HfSe5", "space_group": "Pnma", "property": "spin–orbit splittings at the band edges", "method": {"name": "r²SCAN with spin–orbit coupling", "program": "dft", "known_error": "In our tests on 11 semiconductors with no atom heavier than tellurium, r²SCAN's split-off energies were typically 5% under the measured ones (in Carrier and Wei, arXiv:cond-mat/0403409), while its gaps are usually too narrow, and its spin splittings have had only one test against measurement (Sakano et al., arXiv:1205.3005)."}, "notes": ["The bands, and so the gap, were made self-consistent with spin–orbit coupling, with no atom moved.", "The crystal has an inversion, which with time reversal keeps every level twofold, so no band's spins are split.", "The remaining notes are on the crystal's structure and ground state.", "The gap in r²SCAN is typically 20 to 30% too narrow, by our tests."], "caution": "Some of these results are doubtful; see the notes after them.", "structure": {"cell": {"a": 12.05, "b": 8.554, "c": 7.77}, "sites": [["La", "8d", 0.1723, -0.0001, 0.0561], ["Hf", "4c", 0.0086, 0.25, 0.5728], ["Se", "4c", 0.0057, 0.25, 0.9414], ["Se", "4c", 0.1898, 0.25, 0.3593], ["Se", "4c", 0.2929, 0.25, 0.8399], ["Se", "8d", 0.0741, 0.5351, 0.6756]], "relaxed_in": "r²SCAN", "starting_structure": "a calculated one from the Materials Project"}, "values": {"r²SCAN_gap_without_the_coupling_eV": 1.1, "r²SCAN_gap_with_the_coupling_eV": 1.01, "valence_top_at": "Γ", "conduction_bottom_at": "Γ", "valence_spin_splitting_meV": 0, "valence_spin_splitting_coefficient_α_eV_Å": 0, "conduction_spin_splitting_meV": 0, "conduction_spin_splitting_coefficient_α_eV_Å": 0}, "ground_state": {"method": "r²SCAN", "program": "dft", "energy_above_hull_meV_per_atom": 0, "magnetic_order": "none"}, "notes_on_the_results": {"notes": ["Without the coupling, the valence edge at Γ has three levels within 426 meV. With it, the second pair of levels there lies 280 meV lower than the first, and the third 635 meV lower. The closest fit to one threefold level has a split-off energy of 400 meV. That doesn't count as a value, since levels so far apart may be unrelated, and fit by chance.", "Without the coupling, the conduction edge isn't a threefold level that lies clear of the other bands, so it gets no split-off energy."]}, "run_times": {"this_property": ["r²SCAN+SOC single point with band energies (32 atoms, 18 k-points, with a search for the band edges over many further k-points): 1.7 min on 16 vCPUs (AMD EPYC)."]}}